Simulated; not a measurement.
{"formula": "Sr6PtAg5", "space_group": "Cmmm", "property": "plasma frequency and Fermi velocity", "method": {"name": "r²SCAN", "program": "The DFT code and BoltzTraP2 26.3.1", "known_error": "In our tests on 28 metals, its plasma frequencies missed the measured ones by 13% in the median and were mostly too high, most of all in the magnets Fe and FeSn, at 1.7 and 2.6 times the measured."}, "notes": ["BoltzTraP2 interpolated the bands from 5484 irreducible k-points. The sums over the Fermi surface are at 300 K, without spin–orbit coupling. The plasma frequency is Drude's, unscreened. All electrons are taken to have one mean free path λ, which isn't calculated. Correlations that make electrons heavier are left out."], "structure": {"cell": {"a": 5.421, "b": 16.33, "c": 7.736}, "sites": [["Sr", "4k", 0, 0, 0.2363], ["Sr", "8n", 0, 0.3399, 0.2444], ["Pt", "2b", 0.5, 0, 0], ["Ag", "2c", 0.5, 0, 0.5], ["Ag", "4i", 0, 0.1759, 0], ["Ag", "4j", 0, 0.1684, 0.5]], "relaxed_in": "r²SCAN", "starting_structure": "a calculated one from the Alexandria database"}, "values": {"plasma_frequency_eV": 4.75, "rms_fermi_velocity_1e5_m_per_s": 5.84, "resistivity_times_mean_free_path_1e-16_ohm_m2": 13.7, "lowest_plasma_frequency_eV": 4.61, "highest_plasma_frequency_eV": 4.96, "resistivity_times_mean_free_path_along_best_axis_1e-16_ohm_m2": 12.4, "resistivity_times_mean_free_path_along_worst_axis_1e-16_ohm_m2": 14.7}, "ground_state": {"method": "r²SCAN", "program": "dft", "energy_above_hull_meV_per_atom": 66, "magnetic_order": "none"}, "notes_on_the_results": {"notes": ["The plasma frequency is 4.96 eV along c, 4.67 along a and 4.61 along b, with a root mean square of 4.75. On their own k-mesh, these sums have 0.72 states per eV and atom at the Fermi level.", "The resistivity times λ is 12.4 × 10⁻¹⁶ Ω m² along c, 14.3 along a and 14.7 along b, with a harmonic mean of 13.7."]}, "run_times": {"this_property": ["r²SCAN single point with band energies, 17 runs (12 atoms, 144 k-points): from 13 s (bands at 116 k-points) to 83 s (bands at 914 k-points) on 16 vCPUs, summing to 12 min.", "BoltzTraP2, band interpolation and Boltzmann transport, 5 runs (12 atoms, 7 bands): from 5 s (116 irreducible k-points) to 20 s (1,881 irreducible k-points) on 4 vCPUs (AMD EPYC), summing to 48 s.", "BoltzTraP2, band interpolation and Boltzmann transport (12 atoms, 7 bands, 5,484 irreducible k-points): 1.7 min on 32 vCPUs (Intel Xeon).", "Together these used 4.2 vCPU-hours."]}}